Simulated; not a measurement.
{"conductor": "NiAl (CsCl type)", "boundary": "Σ3 (112)[1-10] symmetric tilt boundary", "disorientation_deg": 60.0, "guest": "Zn in place of Al", "series": ["The resistance that guests add to the Σ3 (112)[1-10] symmetric tilt boundary of NiAl (CsCl type)", "The resistance that Zn adds to conductors' grain boundaries"], "method": "Landauer transmission at zero bias between two semi-infinite perfect crystals, from plane-wave PAW DFT in our DFT code, in r²SCAN, PBEsol and LAK (the meta-GGA of Lebeda, Aschebrock and Kümmel), all on one structure. The junction's potential comes from a slab of 86 atoms, with about 15 Å or more of each crystal, k-points that span 38 Å or more, a Gaussian smearing of 0.1 eV and no search for lower electronic states. Each crystal's potential comes from a bulk run of its own. The plane waves fade out smoothly around 480 eV in r²SCAN, 360 eV in PBEsol and 570 eV in LAK. The conductance per area, G, is averaged over the electrons' energies at 300 K, with the atoms at rest, and is summed over 1,519 inequivalent k-points in r²SCAN, which the program refined. With G₁ and G₂ the perfect crystals' ballistic conductances, the specific resistance is 1/G − (1/G₁ + 1/G₂)/2, a formula that takes the arriving electrons' directions to be randomised. 1 fΩ m² is 10⁻¹⁵ Ω m². Those sizes and methods are of the cell with 4.98 guests per nm². The clean boundary has the same cutoffs, in its own repeat.", "structure_found_by": "The clean boundary is flat, ordered and at 0 K. 1,011 trials on interatomic potentials, ranked by the learned potential PET-MAD, proposed its forms, at the crystal's own composition. r²SCAN relaxed the best in a periodic bicrystal, whose boundaries are about 13 Å apart, and this is the lowest that ended soundly, or the simplest that ties with it. It was then set between two perfect crystals at r²SCAN's lattice, which were held at the offset of that bicrystal's grains, and r²SCAN relaxed the 20 Å between them again, in a slab with about 7 Å or more of each. At 1.24 guests per nm², a learned potential proposed the guest's sites, r²SCAN relaxed 4 of them, and the lowest sound one was taken. Each denser cell starts from that site in a smaller repeat, with no new search, so it needn't be the lowest form at its coverage, and whether it would form wasn't calculated. Every cell was relaxed as a bicrystal with guests at one of its two boundaries, whose grains could part and slide, and then between perfect crystals as the clean one was. The guests are an ordered array, and not a random one. The dilute guest had no moment over 0.1 μB, so no cell has spin.", "tests": "On 15 ordered grain boundaries in 11 conductors, 25 Å of each crystal in the slab changed the resistance by at most 0.5%. Relaxing a region about 10 Å thicker around each of those boundaries changed its resistance by at most 2%. As a second code, SIESTA with TBtrans repeated 200 of our smaller ordered boundaries in PBEsol, on the same structures and by the same formula. Of those, 95 had a guest, and 183 were drawn at random. It gave no result on 2 more. Our DFT code's whole resistance differed from SIESTA's by a median 1.3%, and by at most 20%. In seven null tests, in which the guest was the host's own atom in a shaken supercell, the resistance came within 1.5% of the clean boundary's, and our margin for a real change is twice that. Without the refined run, what the guests add in the main method moved by a median 0.2% of the clean boundary's resistance, and by at most 3%, in 51 cells of 19 cases. A null test at copper's coherent twin was then 3.6% off, so without that run the margin is 7% at a boundary that reflects under a tenth.", "lab_check": "We found no usable measurement of what a known amount of an impurity adds to a boundary's resistance. On elemental metals' clean boundaries this method missed its lab check, as in earlier studies, since real polycrystals resisted up to several times as much.", "the_dilute_site": {"about": "In r²SCAN, PBEsol and RPBE, on r²SCAN's structures, scaled to each method's lattice, at a fixed length and at 0 K. A negative energy favours the boundary over the guest's lowest such site in the bulk. In 20 tests, twice the area moved such an energy by about 0.04 eV on average (3 to 6% of the mean size), and by 0.2 eV at most. The lab check above isn't of these energies.", "sort": "in place of Al", "distance_from_the_boundary's_plane_A": 1.29, "segregation_energy_eV": {"r²SCAN": -0.19, "PBEsol": -0.19, "RPBE": -0.17}}, "by_coverage": [{"guests_per_nm2": 1.24, "guests'_spacing_along_their_rows_and_between_those_A": [9.5, 8.5], "doubts": ["Some of these results are doubtful; see the notes after them."], "results": {"r²SCAN": {"specific_resistance_fOhm_m2": 0.294, "conductance_per_fOhm_m2": 0.8007, "perfect_crystal's_ballistic_conductance_per_fOhm_m2": 1.05, "percent_of_channels_reflected": 23.5, "program's_estimate_of_the_k_sum's_error_in_the_conductance_percent": 0.5}, "PBEsol": {"specific_resistance_fOhm_m2": 0.284, "conductance_per_fOhm_m2": 0.8093, "perfect_crystal's_ballistic_conductance_per_fOhm_m2": 1.05, "percent_of_channels_reflected": 23.0, "program's_estimate_of_the_k_sum's_error_in_the_conductance_percent": 0.6}, "LAK": {"specific_resistance_fOhm_m2": 0.309, "conductance_per_fOhm_m2": 0.7903, "perfect_crystal's_ballistic_conductance_per_fOhm_m2": 1.05, "percent_of_channels_reflected": 24.4, "program's_estimate_of_the_k_sum's_error_in_the_conductance_percent": 0.6}}, "clean_boundary's_specific_resistance_fOhm_m2": {"r²SCAN": 0.291, "PBEsol": 0.281, "LAK": 0.306}, "added_resistance_fOhm_m2": {"r²SCAN": 0.003, "PBEsol": 0.004, "LAK": 0.003}, "added_as_percent_of_the_clean": {"r²SCAN": 1, "PBEsol": 1, "LAK": 1}, "agreement": "The change is within our margin of 3% in every method.", "in_r²SCAN": {"guest's_neighbours_within_1.25_times_its_shortest_bonds_A": {"Ni": [2.46, 2.46, 2.47, 2.47, 2.55, 2.59, 2.59], "Al": [2.54, 2.78, 2.82, 2.82, 2.89, 2.89]}, "widening_over_the_clean_boundary_A": -0.01, "grains'_slide_from_the_start_A": 0.01, "largest_change_in_a_distance_under_3.5_A_from_the_start_A": 0.01, "guest's_Bader_charge_e": "left out, as the program doubted its basins"}, "notes_on_the_results": {"doubts": ["In r²SCAN and PBEsol and LAK this cell or the clean one lacks the second, refined self-consistent run, so their difference is less sure."]}}, {"guests_per_nm2": 2.49, "guests'_spacing_along_their_rows_and_between_those_A": [6.4, 6.3], "doubts": ["Some of these results are doubtful; see the notes after them."], "results": {"r²SCAN": {"specific_resistance_fOhm_m2": 0.305, "conductance_per_fOhm_m2": 0.7936, "perfect_crystal's_ballistic_conductance_per_fOhm_m2": 1.05, "percent_of_channels_reflected": 24.2, "program's_estimate_of_the_k_sum's_error_in_the_conductance_percent": 0.5}, "PBEsol": {"specific_resistance_fOhm_m2": 0.295, "conductance_per_fOhm_m2": 0.8022, "perfect_crystal's_ballistic_conductance_per_fOhm_m2": 1.05, "percent_of_channels_reflected": 23.6, "program's_estimate_of_the_k_sum's_error_in_the_conductance_percent": 0.6}, "LAK": {"specific_resistance_fOhm_m2": 0.319, "conductance_per_fOhm_m2": 0.7838, "perfect_crystal's_ballistic_conductance_per_fOhm_m2": 1.05, "percent_of_channels_reflected": 25.0, "program's_estimate_of_the_k_sum's_error_in_the_conductance_percent": 0.5}}, "clean_boundary's_specific_resistance_fOhm_m2": {"r²SCAN": 0.291, "PBEsol": 0.281, "LAK": 0.306}, "added_resistance_fOhm_m2": {"r²SCAN": 0.014, "PBEsol": 0.014, "LAK": 0.013}, "added_as_percent_of_the_clean": {"r²SCAN": 5, "PBEsol": 5, "LAK": 4}, "agreement": "All 3 methods with a value have it raise the resistance, by 4% to 5%.", "in_r²SCAN": {"guest's_neighbours_within_1.25_times_its_shortest_bonds_A": {"Ni": [2.46, 2.46, 2.46, 2.47, 2.55, 2.59, 2.59], "Al": [2.54, 2.78, 2.82, 2.82, 2.88, 2.88]}, "widening_over_the_clean_boundary_A": -0.01, "grains'_slide_from_the_start_A": 0.06, "largest_change_in_a_distance_under_3.5_A_from_the_start_A": 0.08, "guest's_Bader_charge_e": "left out, as the program doubted its basins"}, "notes_on_the_results": {"doubts": ["In r²SCAN and PBEsol and LAK this cell or the clean one lacks the second, refined self-consistent run, so their difference is less sure."]}}, {"guests_per_nm2": 4.98, "guests'_spacing_along_their_rows_and_between_those_A": [4.0, 5.0], "doubts": ["Some of these results are doubtful; see the notes after them."], "results": {"r²SCAN": {"specific_resistance_fOhm_m2": 0.342, "conductance_per_fOhm_m2": 0.7712, "perfect_crystal's_ballistic_conductance_per_fOhm_m2": 1.05, "percent_of_channels_reflected": 26.4, "program's_estimate_of_the_k_sum's_error_in_the_conductance_percent": 0.5}, "PBEsol": {"specific_resistance_fOhm_m2": 0.332, "conductance_per_fOhm_m2": 0.778, "perfect_crystal's_ballistic_conductance_per_fOhm_m2": 1.05, "percent_of_channels_reflected": 25.9, "program's_estimate_of_the_k_sum's_error_in_the_conductance_percent": 0.4}, "LAK": {"specific_resistance_fOhm_m2": 0.358, "conductance_per_fOhm_m2": 0.7611, "perfect_crystal's_ballistic_conductance_per_fOhm_m2": 1.05, "percent_of_channels_reflected": 27.3, "program's_estimate_of_the_k_sum's_error_in_the_conductance_percent": 0.5}}, "clean_boundary's_specific_resistance_fOhm_m2": {"r²SCAN": 0.291, "PBEsol": 0.281, "LAK": 0.306}, "added_resistance_fOhm_m2": {"r²SCAN": 0.051, "PBEsol": 0.052, "LAK": 0.052}, "added_as_percent_of_the_clean": {"r²SCAN": 18, "PBEsol": 18, "LAK": 17}, "agreement": "All 3 methods with a value have it raise the resistance, by 17% to 18%.", "in_r²SCAN": {"guest's_neighbours_within_1.25_times_its_shortest_bonds_A": {"Ni": [2.44, 2.45, 2.45, 2.47, 2.52, 2.59, 2.59], "Al": [2.54, 2.78, 2.83, 2.83, 2.85, 2.85]}, "widening_over_the_clean_boundary_A": -0.03, "grains'_slide_from_the_start_A": 0.1, "largest_change_in_a_distance_under_3.5_A_from_the_start_A": 0.08, "guest's_Bader_charge_e": -0.01}, "notes_on_the_results": {"doubts": ["In r²SCAN and PBEsol and LAK this cell or the clean one lacks the second, refined self-consistent run, so their difference is less sure."]}}], "the_boundary": {"about": "In r²SCAN, for the clean boundary in the periodic bicrystal. A bond joins unlike atoms within 3.1 Å. An atom is disturbed if its neighbours lie, as a root mean square, over a tenth of the shortest bond from their places in either grain.", "lattice_constants_A": [2.864, 2.864, 2.864], "energy_J_m2": 0.427, "excess_volume_A3_per_A2": 0.12, "repeat's_area_A2": 20.1, "the_boundary's_plane_is": "a mirror", "disturbed_atoms_per_nm2": 29.9, "net_bonds_missing_per_nm2": 10.0, "shortest_distances_A": {"bicrystal": {"Al–Al": 2.61, "Al–Ni": 2.43, "Ni–Ni": 2.52}, "bulk": {"Al–Al": 2.86, "Al–Ni": 2.48, "Ni–Ni": 2.86}}}, "structure_at_4.98_guests_per_nm2": {"guest's_place_among_the_atoms_between_counted_from_0": 14, "repeat_in_the_plane_A": [[4.05, 0.0, 0.0], [0.0, 4.9602, 0.0]], "lower_crystal": {"fills_the_heights_below_A": 2.983, "vectors_A": [[4.05, 0.0, 0.0], [0.0, 4.9602, 0.0], [-2.025, 1.6534, 1.1691]], "atoms_A": [["Ni", 1.012, 3.307, 3.568], ["Al", 1.012, 4.134, 5.906]]}, "atoms_between_A": [["Al", 1.012, 0.826, 3.569], ["Ni", 1.012, 3.307, 3.568], ["Al", 3.037, 2.48, 4.743], ["Ni", 3.037, 0.0, 4.734], ["Al", 1.012, 4.127, 5.91], ["Ni", 1.012, 1.649, 5.902], ["Al", 3.037, 0.812, 7.073], ["Ni", 3.038, 3.291, 7.095], ["Al", 1.012, 2.472, 8.248], ["Ni", 1.012, 4.947, 8.253], ["Ni", 3.037, 1.634, 9.375], ["Al", 3.037, 4.133, 9.435], ["Ni", 1.013, 3.34, 10.576], ["Al", 1.012, 0.85, 10.601], ["Zn", 3.037, 2.505, 11.683], ["Ni", 3.037, 0.063, 11.73], ["Al", 1.012, 4.062, 12.946], ["Ni", 1.012, 1.563, 12.993], ["Al", 3.037, 2.369, 14.22], ["Ni", 3.037, 4.882, 14.222], ["Ni", 1.012, 3.219, 15.293], ["Al", 1.012, 0.73, 15.338], ["Al", 3.037, 4.026, 16.506], ["Ni", 3.037, 1.536, 16.528], ["Al", 1.012, 2.367, 17.67], ["Ni", 1.013, 4.839, 17.678], ["Ni", 3.037, 3.188, 18.831], ["Al", 3.037, 0.712, 18.853], ["Al", 1.012, 4.026, 20.017], ["Ni", 1.012, 1.55, 20.024], ["Al", 3.037, 2.38, 21.182], ["Ni", 3.037, 4.86, 21.192], ["Al", 1.012, 0.725, 22.356], ["Ni", 1.012, 3.206, 22.358]], "upper_crystal": {"fills_the_heights_above_A": 22.942, "vectors_A": [[-4.05, 0.0, 0.0], [0.0, -4.9602, 0.0], [2.025, -1.6534, 1.1691]], "atoms_A": [["Ni", 1.012, 4.859, 17.681], ["Al", 1.012, 4.032, 20.019]]}}, "run_times": ["r²SCAN relaxation between two leads, in our DFT code (58 atoms): 12 s on one H200.", "r²SCAN relaxation of a bicrystal and its third vector, in our DFT code, 2 runs (88 to 176 atoms): 58 to 232 s each on 32 vCPUs (AMD EPYC, Intel Xeon).", "r²SCAN relaxation of a bicrystal and its third vector, in our DFT code, 2 runs (88 to 176 atoms): 11 s each on one H200.", "r²SCAN relaxation between two leads, in our DFT code, 3 runs (58 to 232 atoms): 89 to 397 s each on 32 vCPUs (AMD EPYC, Intel Xeon).", "r²SCAN transmission in our DFT code, 2 runs (86 to 344 atoms): 40 to 523 s each on one H100.", "PBEsol transmission in our DFT code (344 atoms): 371 s on one H100.", "LAK transmission in our DFT code (344 atoms): 599 s on one H100.", "PBEsol transmission in our DFT code, 3 runs (86 to 172 atoms): 1,078 to 2,671 s each on 32 vCPUs (AMD EPYC 9755, Intel Xeon).", "LAK transmission in our DFT code, 3 runs (86 to 172 atoms): 248 to 3,515 s each on 32 vCPUs (AMD EPYC, AMD EPYC 9755, Intel Xeon).", "r²SCAN transmission in our DFT code, 2 runs (86 to 172 atoms): 904 to 3,765 s each on 32 vCPUs (AMD EPYC 9755, Intel Xeon).", "r²SCAN relaxation of a bicrystal and its third vector, in our DFT code, 2 runs (44 atoms): 21 to 186 s each on 16 vCPUs (AMD EPYC, Intel Xeon)."]}